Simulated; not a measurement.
{"formula": "Sr6N2Te3", "space_group": "I4/mmm", "property": "lattice thermal conductivity", "of": {"temperature_K": 600}, "method": {"name": "the phonons' Boltzmann equation with three-phonon, four-phonon and isotope scattering, and wave-like tunnelling between branches, on forces from r²SCAN+rVV10", "program": "The DFT code, phono3py 4.13 and FourPhonon 1.3, with our own scripts for the force constants", "known_error": "In our test of r²SCAN near 300 K on 7 crystals with such strongly damped phonons, it was typically a factor of 1.4 from the measured value, and mostly too low."}, "notes": ["The crystal is taken as perfectly ordered, and any mixing of its elements on one kind of site, as in a solid solution, would usually lower the conductivity, and greatly if their masses differ widely.", "The conductivity is a mean over directions, for the perfect lattice as it is at 0 K, whether or not that survives to this temperature.", "The force constants were fitted to the forces in 80 randomly displaced supercells, with Born charges found by perturbation theory with r²SCAN.", "The strongest bonds set the cubic forces' share, which says little of a loosely held atom.", "The carriers' medians are weighted by the heat that each mode carries, and that of the free path needn't be the product of the other two. These medians follow whichever modes still carry the heat, so more scattering can raise them.", "Branches are counted from the lowest at each wavevector.", "The phonons' mesh has 726 wavevectors, and a listed mode's share of the heat is that of all its equivalent wavevectors together. The modes nearest Γ also stand for the longer waves that the mesh misses, so their shares, and those of the lowest frequencies, depend on the mesh. The four-phonon rates are sampled at random, so the lifetime and share of a mode that is scattered mostly that way can be far off.", "Tunnelling between branches is in the conductivity, and is left out of the shares of the heat and of the medians.", "An element's sites are numbered in the order in which the structure lists them.", "Wavevectors q are in the reciprocal axes of the conventional cell.", "The values leave out spin–orbit coupling.", "The remaining notes are on the crystal's structure and ground state.", "Without spin–orbit coupling, a narrow gap in r²SCAN+rVV10 of a compound of Sb, Te, Hg or Tl can be too wide as well as too narrow."], "caution": "Some of these results are doubtful; see the notes after them.", "structure": {"cell": {"a": 5.017, "c": 26.652}, "sites": [["Sr", "4e", 0, 0, 0.3079], ["Sr", "8g", 0, 0.5, 0.0852], ["N", "4e", 0, 0, 0.3957], ["Te", "2a", 0, 0, 0], ["Te", "4e", 0, 0, 0.179]], "relaxed_in": "r²SCAN+rVV10", "starting_structure": "a calculated one from the Alexandria database"}, "values": {"conductivity_W_per_m_K": 1.1, "conductivity_by_axis_W_per_m_K": {"a": 1.3, "b": 1.3, "c": 0.72}, "isotopically_pure_conductivity_W_per_m_K": 1.1, "conductivity_in_100_nm_grains_W_per_m_K": 0.97, "conductivity_by_axis_within_one_100_nm_grain_W_per_m_K": {"a": 1.2, "b": 1.2, "c": 0.55}, "frequency_below_which_heat_is_carried_in_100_nm_grains_cm-1": {"50%": 64, "90%": 324}, "percent_of_heat_by_the_lowest_three_branches_in_100_nm_grains": 39, "lattice_thermal_diffusivity_mm2_per_s": 0.82, "isochoric_heat_capacity_MJ_per_m3_K": 1.34, "heat_carriers": {"median_free_path_nm": 3.9, "median_speed_km_per_s": 1.9, "median_lifetime_ps": 2.6, "percent_of_heat_capacity_that_carries_half_the_heat": 3.5}, "frequency_below_which_heat_is_carried_cm-1": {"50%": 53, "90%": 323}, "percent_of_heat_by_frequency_cm-1": {"0 to 50": 47, "50 to 100": 19, "100 to 150": 18, "150 to 200": 3, "200 to 250": 0, "250 to 300": 1, "300 to 350": 5, "350 to 400": 4, "over 400": 3}, "percent_of_heat_by_branch": {"1": 16, "2": 17, "3": 14, "4": 5, "5": 7, "6": 2, "7 to 33": 40}, "modes_that_carry_the_most_heat": [{"branch": 1, "at": "q = (1/11, 0, 0)", "equivalent_wavevectors": 4, "frequency_cm-1": 12, "speed_km_per_s": 2.0, "lifetime_ps": 43, "percent_of_heat": 2.7}, {"branch": 3, "at": "q = (0, 0, 1/3)", "equivalent_wavevectors": 2, "frequency_cm-1": 17, "speed_km_per_s": 4.0, "lifetime_ps": 33, "percent_of_heat": 2.5}, {"branch": 3, "at": "q = (1/11, 0, 1/3)", "equivalent_wavevectors": 8, "frequency_cm-1": 27, "speed_km_per_s": 3.4, "lifetime_ps": 7.8, "percent_of_heat": 2.3}, {"branch": 2, "at": "q = (0, 0, 1/3)", "equivalent_wavevectors": 2, "frequency_cm-1": 8, "speed_km_per_s": 1.9, "lifetime_ps": 140, "percent_of_heat": 2.2}, {"branch": 1, "at": "q = (0, 0, 1/3)", "equivalent_wavevectors": 2, "frequency_cm-1": 8, "speed_km_per_s": 1.9, "lifetime_ps": 140, "percent_of_heat": 2.2}, {"branch": 2, "at": "q = (1/11, 0, 1/3)", "equivalent_wavevectors": 8, "frequency_cm-1": 18, "speed_km_per_s": 2.5, "lifetime_ps": 14, "percent_of_heat": 2.2}, {"branch": 2, "at": "q = (1/11, 0, 0)", "equivalent_wavevectors": 4, "frequency_cm-1": 17, "speed_km_per_s": 2.7, "lifetime_ps": 16, "percent_of_heat": 1.8}, {"branch": 1, "at": "q = (1/11, 0, 1/3)", "equivalent_wavevectors": 8, "frequency_cm-1": 17, "speed_km_per_s": 2.3, "lifetime_ps": 14, "percent_of_heat": 1.8}], "heat_capacity_weighted_anharmonic_linewidth_percent_of_frequency": 6.0, "cubic_forces_at_classical_thermal_displacements_percent_of_harmonic": 26, "four_phonon_percent_of_heat_carrying_phonons_scattering": 18, "tunnelling_percent_of_conductivity": 17}, "ground_state": {"method": "r²SCAN+rVV10", "program": "dft", "energy_above_hull_meV_per_atom": 70, "magnetic_order": "none"}, "notes_on_the_results": {"notes": ["The conductivity would be 23% higher without four-phonon scattering, and 1% lower in the relaxation-time approximation.", "Our own correction for the longest sound waves, which phono3py's mesh samples poorly, gives 7% of the conductivity.", "The grains' walls are taken to scatter every phonon. The conductivity in grains includes 0.18 W/(m K) of tunnelling, which was calculated again with the walls' scattering added to the modes' widths. The values by axis within one grain include tunnelling.", "Tunnelling isn't calculated again for the mean values without four-phonon scattering and with one isotope of each element, but is held at 0.18 W/(m K).", "By the fitted force constants, the lowest optical mode at Γ is 38 cm⁻¹, moving the atoms mostly perpendicular to c, with 55% of its kinetic energy on Sr (29% on Sr2 and 26% on Sr1) and 42% on Te (42% on Te2); and the lowest mode of the waves that double the cell, at the zone-boundary point q = (0, 0, 1), is 19 cm⁻¹, moving the atoms mostly perpendicular to c, with 56% of its kinetic energy on Sr (42% on Sr2 and 14% on Sr1) and 41% on Te (24% on Te2 and 17% on Te1). Under 40 cm⁻¹ the fit can be off by tens of cm⁻¹, and can hide a weak instability. A mode can be low because its atoms are heavy, so these shares needn't show which atom is held most loosely.", "At 600 K its phonons are strongly damped. Heat then also shifts their frequencies, which is left out, and can change the value by a third or more.", "A separate calculation of its harmonic spectrum, by frozen waves, found no imaginary mode at its own wavevectors.", "The remaining notes are on the crystal's structure and ground state.", "The crystal lies 70 meV per atom above another structure of this formula, one built by analogy with a form of Ca₆N₂Te₃, in space group R-3c."]}, "run_times": {"this_property": ["Drawing of randomly displaced supercells: 1 s on 4 vCPUs (AMD EPYC).", "r²SCAN+rVV10 single point, 84 runs: from 13 s (55 atoms, 4 k-points) to 58 s (55 atoms, 20 k-points) on 16 vCPUs (AMD EPYC), summing to 28 min.", "r²SCAN DFPT permittivity and Born charges with their ground state (11 atoms, 72 k-points, further k-points of its own for the field's response): 33 s on 16 vCPUs (AMD EPYC).", "phono3py and FourPhonon, phonon Boltzmann transport with three-phonon scattering and randomly sampled four-phonon processes, after a fit of force constants to given forces (11 atoms, 726 three-phonon q-points): 4.3 min on 16 vCPUs (AMD EPYC).", "Together these used 8.7 vCPU-hours."]}}